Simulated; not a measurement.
{"formula": "HfS3", "space_group": "Cmcm", "property": "Seebeck coefficient against doping and temperature", "of": {"carriers": "holes"}, "method": {"name": "Boltzmann equation at a constant relaxation time, on HSE06's bands with spin–orbit coupling, as our own script fitted them to its levels and r²SCAN's", "program": "The DFT code and BoltzTraP2 26.3.1", "known_error": "In our only tests with gaps over 1 eV in r²SCAN, on three oxides and TiCoSb, whose gaps reach 2.2 eV, it fell short of all 14 measured coefficients, typically by a third. Our checks add no k-points between the lines that a note describes, so a value can occasionally be off by several times what they show, above all where many bands cross near an edge, as in a supercell."}, "notes": ["Each mass is that of one parabolic band with as many holes and the same conductivity or Seebeck coefficient.", "While one sign of carrier conducts, the coefficient depends on how the relaxation time changes with energy, and not on its length. The second set of values has scattering in proportion to the density of states, which in doped crystals missed measurements by more, nearly always falling short, and sometimes had the wrong sign.", "Doping only moves the Fermi level in the static crystal's bands, which is crude at 10²¹ per cm³. Phonon drag and polarons are left out, and whether the crystal can be so doped or so heated isn't calculated.", "The remaining notes are on the crystal's structure and ground state.", "The gap in r²SCAN+rVV10 is typically 20 to 30% too narrow, by our tests."], "caution": "Some of these results are doubtful; see the notes after them.", "structure": {"cell": {"a": 5.1, "b": 18.193, "c": 3.596}, "sites": [["Hf", "4c", 0, 0.1742, 0.25], ["S", "4c", 0, 0.7239, 0.25], ["S", "8g", 0.2042, 0.9111, 0.25]], "relaxed_in": "r²SCAN+rVV10", "starting_structure": "a calculated one from the Alexandria database"}, "values": {"net_doping_per_cm3": [1e+18, 1e+19, 1e+20, 1e+21], "seebeck_coefficient_microvolt_per_K": {"300 K": [492, 298, 134, 79], "600 K": [635, 439, 257, 135], "900 K": [726, 528, 337, 174]}, "seebeck_coefficient_with_scattering_by_density_of_states_microvolt_per_K": {"300 K": [426, 232, 60, 30], "600 K": [529, 332, 146, 58], "900 K": [607, 410, 220, 92]}, "seebeck_coefficient_by_axis_microvolt_per_K": {"a": {"300 K": [470, 275, 100, 66], "600 K": [582, 386, 202, 107], "900 K": [669, 472, 282, 140]}, "b": {"300 K": [489, 294, 115, 16], "600 K": [581, 384, 194, 77], "900 K": [658, 460, 269, 133]}, "c": {"300 K": [511, 317, 160, 85], "600 K": [669, 473, 289, 144], "900 K": [751, 553, 359, 184]}}, "conductivity_over_relaxation_time_1e18_per_ohm_m_s": {"300 K": [0.029, 0.29, 2.4, 15], "600 K": [0.021, 0.21, 2.0, 16], "900 K": [0.018, 0.18, 1.7, 16]}, "conductivity_over_relaxation_time_by_axis_1e18_per_ohm_m_s": {"a": {"300 K": [0.035, 0.34, 2.5, 7.5], "600 K": [0.019, 0.18, 1.5, 8.0], "900 K": [0.012, 0.12, 1.1, 7.6]}, "b": {"300 K": [0.01, 0.1, 0.89, 2.0], "600 K": [0.0062, 0.061, 0.53, 2.1], "900 K": [0.0038, 0.038, 0.35, 2.1]}, "c": {"300 K": [0.042, 0.42, 4.0, 36], "600 K": [0.039, 0.39, 3.8, 37], "900 K": [0.037, 0.37, 3.7, 37]}}, "undoped_seebeck_coefficient_microvolt_per_K": {"900 K": -449}, "undoped_seebeck_coefficient_with_scattering_by_density_of_states_microvolt_per_K": {"900 K": -744}, "undoped_seebeck_coefficient_by_axis_microvolt_per_K": {"a": {"900 K": -436}, "b": {"900 K": 503}, "c": {"900 K": -491}}, "undoped_conductivity_over_relaxation_time_1e18_per_ohm_m_s": {"900 K": 0.00011}, "undoped_conductivity_over_relaxation_time_by_axis_1e18_per_ohm_m_s": {"a": {"900 K": 7.3e-05}, "b": {"900 K": 1e-05}, "c": {"900 K": 0.00026}}, "undoped_carriers_of_each_sign_per_cm3": {"900 K": 1900000000000000.0}, "fermi_level_below_the_valence_band_top_eV": {"300 K": [-0.08, -0.02, 0.06, 0.21], "600 K": [-0.24, -0.12, 0.01, 0.19], "900 K": [-0.43, -0.25, -0.07, 0.16]}, "conductivity_mass_in_electron_masses": {"300 K": [0.97, 0.99, 1.2, 1.9], "600 K": [1.3, 1.3, 1.4, 1.8], "900 K": [1.6, 1.6, 1.6, 1.8]}, "seebeck_mass_in_electron_masses": {"300 K": [0.99, 1.0, 1.1, 2.7], "600 K": [1.5, 1.5, 1.7, 2.6], "900 K": [2.0, 2.0, 2.1, 2.6]}, "highest_power_factor_over_relaxation_time_1e10_W_per_m_K2_s": {"300 K": 9.5, "600 K": 29, "900 K": 47}, "doping_at_that_power_factor_per_cm3": {"300 K": 1e+21, "600 K": 1e+21, "900 K": 1e+21}, "seebeck_coefficient_at_that_power_factor_microvolt_per_K": {"300 K": 79, "600 K": 135, "900 K": 174}, "with_a_coefficient_of_at_least_100_microvolt_per_K": {"highest_power_factor_over_relaxation_time_1e10_W_per_m_K2_s": {"300 K": 4.9}, "doping_at_that_power_factor_per_cm3": {"300 K": 2e+20}, "seebeck_coefficient_at_that_power_factor_microvolt_per_K": {"300 K": 100}}, "gap_of_these_bands_eV": 1.79}, "ground_state": {"method": "r²SCAN+rVV10", "program": "dft", "energy_above_hull_meV_per_atom": 8, "magnetic_order": "none"}, "notes_on_the_results": {"notes": ["The bands are r²SCAN's, corrected by a fit to HSE06's own levels at 59 k-points. Near the edges the fit misses a point that is left out of it by about 6 meV, on average.", "The bands have a gap of 1.79 eV, against a gap of 1.25 eV in r²SCAN with spin–orbit coupling.", "Within 0.3 eV of their top, the valence bands have maxima at the zone-boundary point k = (0, 1, 0) (one valley), at a point near k = (0.22, 0, 0) (2 valleys, 0.13 eV lower) and at a point near k = (0.15, 0.01, 0) (2 valleys, 0.22 eV lower). Here k is in the reciprocal axes of the conventional cell. Valleys with a barrier of under 15 meV between them count as one. Where two bands cross, the interpolation can make the crossing look like a valley.", "The sums count the calculated bands' states within 1.2 eV of the band edges, with BoltzTraP2's limit on the Fermi function's argument (fd._FD_XMAX) set to 60. For the second set, our script finds the mean squared velocity at each energy in bins of 0.005 meV, on up to eight randomly shifted k-meshes.", "BoltzTraP2 interpolated the bands from 732 k-points that symmetry leaves distinct, and misses further points near the edges by about 1 meV. The crystal's lattice planes lie up to 9.1 Å apart, so each k-point near a band edge was put on a line of 16 across the zone, at right angles to those planes. As a check, the sums were repeated with lines of half as many, and with a Fourier series that is smoother from one line to the next, each time with other random shifts. That changes the given tables of Seebeck coefficients and conductivities by 1% or less, with a coefficient's size taken as at least 86 μV/K and at most 500.", "The undoped values hang on the gap, and the coefficient above all on the assumption that electrons and holes have the same relaxation time. At 900 K they hold only for a perfect crystal, since a real one's defects can outnumber so few carriers. At 300 and 600 K so few carriers cross the gap that they aren't given.", "The values without an axis are for grains of all orientations side by side. It can conduct under 5% as well along b as it does at best, so the coefficient there is of little use.", "The highest power factor is sought among the dopings of 10¹⁷ to 10²¹ per cm³ that give the coefficient the carriers' own sign, and leave the Fermi level within 0.5 eV of the gap. At 300, 600 and 900 K it is still rising at one of those limits. At 300 K its coefficient is under 100 μV/K in size, so the carriers' own conduction of heat would leave a poor thermoelectric.", "The remaining notes are on the crystal's structure and ground state.", "The crystal lies 8 meV per atom above another structure of this formula, one from the Materials Project in space group P2_1/m."]}, "run_times": {"this_property": ["r²SCAN single point, 2 runs (8 atoms): 8 s (60 k-points) and 10 s (224 k-points) on 4 vCPUs (AMD EPYC).", "r²SCAN single point with band energies, 2 runs (8 atoms, 60 k-points): 6 s (bands at 4 k-points) and 10 s (bands at 68 k-points) on 4 vCPUs (AMD EPYC).", "r²SCAN+SOC single point with band energies, 3 runs (8 atoms, 60 k-points): from 13 s (bands at 56 k-points) to 20 s (bands at 115 k-points) on 16 vCPUs (AMD EPYC), summing to 52 s.", "r²SCAN+SOC single point with band energies, 2 runs (8 atoms, 60 k-points): 15 s (bands at 11 k-points) and 16 s (bands at 4 k-points) on 4 vCPUs (AMD EPYC).", "Gaussian-process model of a hybrid's correction to the bands, 4 runs: 2 s each on 4 vCPUs (AMD EPYC), summing to 8 s.", "HSE06+SOC single point with band energies, 3 runs (8 atoms, 32 k-points, light settings): from 51 s to 65 s (both of those: bands at 15 k-points) on 16 vCPUs (AMD EPYC), summing to 3.0 min.", "r²SCAN+SOC single point with band energies, 3 runs (8 atoms, 60 k-points, bands at 160 k-points): 22 to 23 s each on 16 vCPUs (Intel Xeon), summing to 68 s.", "BoltzTraP2, band interpolation and Boltzmann transport, 3 runs (8 atoms, 10 bands): from 13 s (406 irreducible k-points) to 19 s (732 irreducible k-points) on 4 vCPUs (AMD EPYC), summing to 46 s.", "BoltzTraP2, band interpolation and search for valleys (8 atoms, 10 bands, 258 irreducible k-points): 2 s on 4 vCPUs (AMD EPYC).", "Together these used 88 vCPU-minutes."]}}